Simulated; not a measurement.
{"material": "Pd(111) on Ta-ended TaN(10−11) (tungsten carbide structure)", "family": "metal films on ceramics with which they would react", "design": {"metal": "Pd(111)", "substrate": "theta-TaN(10-11):Ta"}, "interface": "Pd(111) on Ta-ended TaN(10−11) (tungsten carbide structure)", "metal_structure": "fcc", "model": "A clean film on a clean face, at 0 K. It is strained to a common cell with at least six of its atoms to a layer, and never to a smaller one or a multiple of that, even where the two lattices match, so it usually meets the face at many different sites. The work of adhesion is the work to part them, or twice the metal's surface energy if that is less. The contact angle follows from it by the Young–Dupré equation.", "method": "r²SCAN+rVV10 with PAW at 450 eV, in the DFT code. The learned potential PET-MAD searched for the face's reconstruction and the film's placing, and DFT relaxed the lowest that it found, with the ceramic's lower half held and the film's outer layers rigid. There is no dipole correction. Each material's crystal and surface energy, and an insulator's band edges, were calculated once beforehand, and aren't among this design's timed runs.", "check_against_measurements": {"summary": "This method failed its check. On 45 pairs that would react, changes in the work of adhesion were 1.3 J/m² from those of liquid drops, mostly read at second hand, where 0.45 was allowed and predicting none gives 0.94. Under half of the large changes had the right sign. The drops' works were divided by 0.78, for temperature. A real drop lies on the products of its reaction, while this film lies on the unreacted crystal. The angle was not scored, and the height and any barrier are unchecked.", "properties": {}}, "warnings": ["This face's ending names its highest atoms, or an ionic crystal's highest cation, which needn't make up its whole outer plane."], "work_of_adhesion_J_per_m2": 3.78, "work_to_part_J_per_m2": 5.04, "work_to_part_before_sides_relax_J_per_m2": 5.25, "work_to_part_by_PET_MAD_J_per_m2": 4.11, "given_back_as_sides_relax_J_per_m2": {"film": 0.07, "ceramic": 0.14}, "contact_angle_degrees": 0, "metal_surface_energy_J_per_m2": 1.89, "ceramic_surface_energy_mean_of_both_faces_J_per_m2": 3.71, "first_layer_above_highest_ceramic_atom_angstrom": 2.21, "first_layer_to_nearest_ceramic_atom": {"Pd–N": {"least_angstrom": 2.62, "mean_angstrom": 3.04, "film_atoms": 14, "film_atoms_near_the_least": 7, "near_means_within_angstrom": 0.35}, "Pd–Ta": {"least_angstrom": 2.43, "mean_angstrom": 2.64, "film_atoms": 14, "film_atoms_near_the_least": 12, "near_means_within_angstrom": 0.35}}, "in_the_top_angstrom_of_a_cell_of_the_bare_face": "1 Ta and 1 N", "area_angstrom2": 90.0, "film_principal_strains": [0.0141, -0.0338], "angle_as_laid_between_film_shortest_in_plane_bond_and_face_shortest_repeat_degrees": 23.6, "k_mesh": [3, 3, 1], "crystals": ["TaN is indexed in P-6m2, with a = 2.930 Å, c = 2.880 Å, as DFT relaxed it. It started from the Crystallography Open Database's entry 1538016, which PET-MAD relaxed first."], "structure_relaxed_by_PET_MAD": {"cell_angstrom": [[-5.083, 8.212, 0.0], [-9.261, -2.737, 0.0], [0.0, 0.0, 28.074]], "elements": ["N", "N", "N", "N", "N", "N", "N", "N", "Ta", "Ta", "Ta", "Ta", "Ta", "Ta", "Ta", "Ta", "N", "N", "N", "N", "N", "N", "N", "N", "Ta", "Ta", "Ta", "Ta", "Ta", "Ta", "Ta", "Ta", "N", "N", "N", "N", "N", "N", "N", "N", "Ta", "Ta", "Ta", "Ta", "Ta", "Ta", "Ta", "Ta", "N", "N", "N", "N", "N", "N", "N", "N", "Ta", "Ta", "Ta", "Ta", "Ta", "Ta", "Ta", "Ta", "N", "N", "N", "N", "N", "N", "N", "N", "Ta", "Ta", "Ta", "Ta", "Ta", "Ta", "Ta", "Ta", "Pd", "Pd", "Pd", "Pd", "Pd", "Pd", "Pd", "Pd", "Pd", "Pd", "Pd", "Pd", "Pd", "Pd", "Pd", "Pd", "Pd", "Pd", "Pd", "Pd", "Pd", "Pd", "Pd", "Pd", "Pd", "Pd", "Pd", "Pd", "Pd", "Pd", "Pd", "Pd", "Pd", "Pd", "Pd", "Pd", "Pd", "Pd", "Pd", "Pd", "Pd", "Pd", "Pd", "Pd", "Pd", "Pd", "Pd", "Pd", "Pd", "Pd", "Pd", "Pd", "Pd", "Pd", "Pd", "Pd"], "positions_angstrom": [[-2.104, 2.368, 5.5], [-6.212, 2.368, 5.5], [-10.32, 2.368, 5.5], [-5.167, 5.105, 5.5], [-9.276, 5.105, 5.5], [-13.384, 5.105, 5.5], [-3.148, -0.37, 5.5], [-7.257, -0.37, 5.5], [-9.128, -1.223, 5.764], [-3.975, 1.514, 5.764], [-8.084, 1.514, 5.764], [-2.931, 4.251, 5.764], [-7.039, 4.251, 5.764], [-11.147, 4.251, 5.764], [-5.994, 6.988, 5.764], [-5.02, -1.223, 5.764], [-0.943, 0.358, 7.324], [-5.051, 0.358, 7.324], [-9.16, 0.358, 7.324], [-4.006, 3.095, 7.324], [-8.115, 3.095, 7.324], [-12.223, 3.095, 7.324], [-7.07, 5.832, 7.324], [-11.178, 5.832, 7.324], [-1.959, 2.314, 7.636], [-6.067, 2.314, 7.636], [-10.175, 2.314, 7.636], [-5.022, 5.051, 7.636], [-9.131, 5.051, 7.636], [-13.239, 5.051, 7.636], [-3.003, -0.423, 7.636], [-7.112, -0.423, 7.636], [-2.958, 1.129, 9.235], [-7.066, 1.129, 9.235], [-11.175, 1.129, 9.235], [-6.022, 3.866, 9.235], [-10.13, 3.866, 9.235], [-4.977, 6.603, 9.235], [-9.085, 6.603, 9.235], [-8.111, -1.608, 9.235], [-0.896, 0.34, 9.554], [-5.004, 0.34, 9.552], [-9.111, 0.342, 9.551], [-3.958, 3.079, 9.551], [-8.071, 3.08, 9.554], [-12.18, 3.082, 9.557], [-7.026, 5.819, 9.556], [-11.133, 5.816, 9.556], [-10.102, -0.85, 11.13], [-4.945, 1.885, 11.136], [-9.058, 1.891, 11.143], [-3.908, 4.631, 11.146], [-8.018, 4.628, 11.146], [-12.133, 4.626, 11.15], [-6.979, 7.363, 11.146], [-5.999, -0.85, 11.135], [-2.903, 1.109, 11.471], [-7.014, 1.11, 11.474], [-11.122, 1.111, 11.47], [-5.969, 3.844, 11.468], [-10.085, 3.852, 11.484], [-4.938, 6.589, 11.493], [-9.045, 6.582, 11.488], [-8.065, -1.632, 11.479], [-2.807, 2.645, 12.935], [-6.914, 2.642, 12.935], [-11.036, 2.641, 12.958], [-5.9, 5.37, 12.963], [-10.015, 5.384, 12.963], [-14.123, 5.392, 12.969], [-3.875, -0.08, 12.98], [-7.97, -0.089, 12.965], [-10.062, -0.848, 13.441], [-4.892, 1.882, 13.438], [-9.026, 1.873, 13.442], [-3.871, 4.596, 13.44], [-7.947, 4.592, 13.44], [-12.09, 4.607, 13.467], [-6.963, 7.362, 13.469], [-5.981, -0.855, 13.448], [-3.503, 0.345, 15.571], [-5.983, 1.654, 15.722], [-8.245, 0.327, 15.624], [-1.259, 1.662, 15.849], [-6.013, 4.442, 15.568], [-8.351, 3.12, 15.691], [-10.626, 1.667, 15.618], [-3.674, 3.066, 15.681], [-8.387, 5.875, 15.662], [-10.689, 4.466, 15.733], [-3.721, 5.873, 15.693], [-5.752, -1.044, 15.88], [-13.095, 5.84, 15.65], [-6.095, 7.194, 15.828], [-1.931, 0.279, 18.08], [-4.335, 1.64, 18.015], [-6.636, 0.298, 18.07], [-8.893, -1.089, 18.043], [-4.461, 4.393, 18.015], [-6.739, 3.032, 18.002], [-9.03, 1.647, 18.003], [-2.067, 3.04, 18.046], [-6.849, 5.74, 18.033], [-9.138, 4.398, 18.046], [-11.419, 3.012, 18.016], [-9.258, 7.126, 18.059], [-11.56, 5.749, 18.074], [-4.563, 7.129, 18.067], [-0.34, 0.232, 20.327], [-2.752, 1.601, 20.327], [-5.036, 0.232, 20.327], [-7.319, -1.136, 20.327], [-2.882, 4.338, 20.327], [-5.165, 2.97, 20.327], [-7.448, 1.601, 20.327], [-9.731, 0.232, 20.327], [-5.294, 5.707, 20.327], [-7.577, 4.338, 20.327], [-9.86, 2.97, 20.327], [-7.706, 7.076, 20.327], [-9.989, 5.707, 20.327], [-12.272, 4.338, 20.327], [-3.47, 0.232, 22.574], [-5.883, 1.601, 22.574], [-8.166, 0.232, 22.574], [-1.187, 1.601, 22.574], [-6.012, 4.338, 22.574], [-8.295, 2.97, 22.574], [-10.578, 1.601, 22.574], [-3.6, 2.97, 22.574], [-8.424, 5.707, 22.574], [-10.707, 4.338, 22.574], [-3.729, 5.707, 22.574], [-5.754, -1.136, 22.574], [-13.119, 5.707, 22.574], [-6.141, 7.076, 22.574]]}, "structure_relaxed_by_DFT": {"cell_angstrom": [[-5.083, 8.212, 0.0], [-9.261, -2.737, 0.0], [0.0, 0.0, 28.074]], "elements": ["N", "N", "N", "N", "N", "N", "N", "N", "Ta", "Ta", "Ta", "Ta", "Ta", "Ta", "Ta", "Ta", "N", "N", "N", "N", "N", "N", "N", "N", "Ta", "Ta", "Ta", "Ta", "Ta", "Ta", "Ta", "Ta", "N", "N", "N", "N", "N", "N", "N", "N", "Ta", "Ta", "Ta", "Ta", "Ta", "Ta", "Ta", "Ta", "N", "N", "N", "N", "N", "N", "N", "N", "Ta", "Ta", "Ta", "Ta", "Ta", "Ta", "Ta", "Ta", "N", "N", "N", "N", "N", "N", "N", "N", "Ta", "Ta", "Ta", "Ta", "Ta", "Ta", "Ta", "Ta", "Pd", "Pd", "Pd", "Pd", "Pd", "Pd", "Pd", "Pd", "Pd", "Pd", "Pd", "Pd", "Pd", "Pd", "Pd", "Pd", "Pd", "Pd", "Pd", "Pd", "Pd", "Pd", "Pd", "Pd", "Pd", "Pd", "Pd", "Pd", "Pd", "Pd", "Pd", "Pd", "Pd", "Pd", "Pd", "Pd", "Pd", "Pd", "Pd", "Pd", "Pd", "Pd", "Pd", "Pd", "Pd", "Pd", "Pd", "Pd", "Pd", "Pd", "Pd", "Pd", "Pd", "Pd", "Pd", "Pd"], "positions_angstrom": [[-2.104, 2.368, 5.5], [-6.212, 2.368, 5.5], [-10.32, 2.368, 5.5], [-5.167, 5.105, 5.5], [-9.276, 5.105, 5.5], [-13.384, 5.105, 5.5], [-3.148, -0.37, 5.5], [-7.257, -0.37, 5.5], [-9.128, -1.223, 5.764], [-3.975, 1.514, 5.764], [-8.084, 1.514, 5.764], [-2.931, 4.251, 5.764], [-7.039, 4.251, 5.764], [-11.147, 4.251, 5.764], [-5.994, 6.988, 5.764], [-5.02, -1.223, 5.764], [-0.943, 0.358, 7.324], [-5.051, 0.358, 7.324], [-9.16, 0.358, 7.324], [-4.006, 3.095, 7.324], [-8.115, 3.095, 7.324], [-12.223, 3.095, 7.324], [-7.07, 5.832, 7.324], [-11.178, 5.832, 7.324], [-1.959, 2.314, 7.636], [-6.067, 2.314, 7.636], [-10.175, 2.314, 7.636], [-5.022, 5.051, 7.636], [-9.131, 5.051, 7.636], [-13.239, 5.051, 7.636], [-3.003, -0.423, 7.636], [-7.112, -0.423, 7.636], [-2.958, 1.129, 9.235], [-7.066, 1.129, 9.235], [-11.175, 1.129, 9.235], [-6.022, 3.866, 9.235], [-10.13, 3.866, 9.235], [-4.977, 6.603, 9.235], [-9.085, 6.603, 9.235], [-8.111, -1.608, 9.235], [-0.902, 0.341, 9.549], [-5.009, 0.342, 9.549], [-9.117, 0.343, 9.548], [-3.965, 3.081, 9.549], [-8.074, 3.083, 9.55], [-12.184, 3.082, 9.552], [-7.031, 5.818, 9.554], [-11.138, 5.817, 9.55], [-10.108, -0.848, 11.125], [-4.952, 1.891, 11.137], [-9.062, 1.893, 11.14], [-3.912, 4.629, 11.141], [-8.023, 4.629, 11.141], [-12.137, 4.628, 11.143], [-6.983, 7.365, 11.14], [-6.004, -0.846, 11.128], [-2.907, 1.108, 11.463], [-7.014, 1.112, 11.459], [-11.125, 1.109, 11.456], [-5.973, 3.846, 11.463], [-10.088, 3.85, 11.468], [-4.938, 6.587, 11.475], [-9.047, 6.585, 11.471], [-8.067, -1.631, 11.461], [-2.82, 2.648, 12.914], [-6.936, 2.646, 12.91], [-11.058, 2.644, 12.926], [-5.916, 5.383, 12.943], [-10.032, 5.39, 12.934], [-14.139, 5.397, 12.937], [-3.901, -0.074, 12.947], [-7.992, -0.081, 12.931], [-10.071, -0.845, 13.418], [-4.908, 1.885, 13.419], [-9.025, 1.883, 13.407], [-3.87, 4.608, 13.417], [-7.985, 4.605, 13.417], [-12.109, 4.608, 13.43], [-6.971, 7.348, 13.44], [-5.996, -0.855, 13.424], [-3.51, 0.353, 15.503], [-5.974, 1.676, 15.7], [-8.238, 0.342, 15.543], [-1.269, 1.69, 15.807], [-6.036, 4.454, 15.526], [-8.355, 3.126, 15.654], [-10.634, 1.686, 15.566], [-3.684, 3.092, 15.63], [-8.407, 5.873, 15.638], [-10.713, 4.468, 15.673], [-3.749, 5.884, 15.657], [-5.763, -1.033, 15.84], [-13.115, 5.845, 15.587], [-6.128, 7.208, 15.79], [-1.94, 0.286, 18.012], [-4.335, 1.643, 17.946], [-6.644, 0.302, 18.005], [-8.898, -1.079, 17.973], [-4.467, 4.398, 17.95], [-6.743, 3.036, 17.94], [-9.034, 1.645, 17.927], [-2.073, 3.049, 17.978], [-6.851, 5.744, 17.965], [-9.143, 4.403, 17.985], [-11.42, 3.018, 17.944], [-9.264, 7.135, 17.999], [-11.567, 5.75, 17.997], [-4.564, 7.141, 18.006], [-0.335, 0.227, 20.251], [-2.748, 1.596, 20.251], [-5.031, 0.227, 20.251], [-7.314, -1.141, 20.251], [-2.877, 4.333, 20.251], [-5.16, 2.965, 20.251], [-7.443, 1.596, 20.251], [-9.726, 0.227, 20.251], [-5.289, 5.702, 20.251], [-7.572, 4.333, 20.251], [-9.855, 2.965, 20.251], [-7.701, 7.07, 20.251], [-9.984, 5.702, 20.251], [-12.267, 4.333, 20.251], [-3.466, 0.227, 22.497], [-5.878, 1.596, 22.497], [-8.161, 0.227, 22.497], [-1.182, 1.596, 22.497], [-6.007, 4.333, 22.497], [-8.29, 2.965, 22.497], [-10.573, 1.596, 22.497], [-3.595, 2.965, 22.497], [-8.419, 5.702, 22.497], [-10.702, 4.333, 22.497], [-3.724, 5.702, 22.497], [-5.749, -1.141, 22.497], [-13.114, 5.702, 22.497], [-6.136, 7.07, 22.497]]}, "work_of_adhesion_is_capped": "The calculated work to part is larger than the metal's own work of cohesion, so the work of adhesion is the latter. The work to part is the interface's, and a margin of under about 0.1 J/m² doesn't settle which would break first.", "notes_on_the_results": {"warnings": ["By PET-MAD's energies of known phases, these two would react, by 0.05 eV an atom. This is their contact before any new phase has grown."]}, "run_times": ["search of a film's placings with PET-MAD (136 atoms): 95 s on 16 vCPUs (AMD EPYC).", "r²SCAN+rVV10 relaxation of a slab, 5 runs (56 to 136 atoms): 41 to 678 s each on 16 vCPUs (Intel Xeon)."]}